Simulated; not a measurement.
{"formula": "Cd(PF6)Cl", "space_group": "P1", "property": "electric field gradients and quadrupole couplings", "method": {"name": "r²SCAN+rVV10", "program": "dft", "known_error": "In our tests on 74 crystals, 83 quadrupole couplings of various elements lay typically 10% from the measured ones, and within 25% four times in five, though small ones can be far off."}, "notes": ["The gradients are for atoms at rest. Vzz is the tensor's principal value of largest size. A coupling is the size of eQVzz/h, for the isotope's tabulated quadrupole moment Q (Stone, IAEA, INDC(NDS)-0833, 2021). A site's number counts its element's sites in the structure's order.", "The remaining notes are on the crystal's structure and ground state.", "The gap of a halide in r²SCAN+rVV10 is typically 25 to 35% too narrow, by our tests."], "caution": "Some of these results are doubtful; see the notes after them.", "structure": {"cell": {"a": 4.54, "b": 5.089, "c": 5.588, "alpha": 94.49, "beta": 90.52, "gamma": 101.19}, "sites": [["Cd", "1a", 0, 0, 0], ["P", "1a", 0.9729, 0.4374, 0.6193], ["Cl", "1a", 0.4851, 0.9274, 0.1506], ["F", "1a", 0.1095, 0.3414, 0.3707], ["F", "1a", 0.1759, 0.7338, 0.6209], ["F", "1a", 0.2421, 0.3411, 0.7693], ["F", "1a", 0.7077, 0.5251, 0.4842], ["F", "1a", 0.777, 0.1363, 0.6422], ["F", "1a", 0.8438, 0.5276, 0.8831]], "relaxed_in": "r²SCAN+rVV10", "starting_structure": "a calculated one from the Alexandria database"}, "values": {"sites": {"Cd": {"Vzz_1e21_V_per_m2": -14.5, "asymmetry": 0.31}, "P": {"Vzz_1e21_V_per_m2": -1.1, "asymmetry": 0.99}, "Cl": {"Vzz_1e21_V_per_m2": 18.2, "asymmetry": 0.41, "Vzz_axis": "along a", "isotope": "35Cl", "quadrupole_coupling_size_MHz": 36.0, "highest_NQR_line_MHz": 18.5}, "F1": {"Vzz_1e21_V_per_m2": 20.0, "asymmetry": 0.08}, "F2": {"Vzz_1e21_V_per_m2": 18.9, "asymmetry": 0.15}, "F3": {"Vzz_1e21_V_per_m2": 18.1, "asymmetry": 0.27}, "F4": {"Vzz_1e21_V_per_m2": 19.5, "asymmetry": 0.01}, "F5": {"Vzz_1e21_V_per_m2": 18.3, "asymmetry": 0.21}, "F6": {"Vzz_1e21_V_per_m2": 17.7, "asymmetry": 0.27}}}, "ground_state": {"method": "r²SCAN+rVV10", "program": "dft", "energy_above_hull_meV_per_atom": 24, "magnetic_order": "none"}, "notes_on_the_results": {"notes": ["By Löwdin's projections, Cl's p orbital along the axis of Vzz holds 1.74 electrons, and the two across it 1.95 each on average. These counts move charge from anions to cations, so they compare only between sites with like neighbours, and to about 0.03 electron. In our tests such counts followed large changes of a gradient, but not always those of about 10%.", "Where the asymmetry is near 1, Vzz's sign and axis say little.", "The remaining notes are on the crystal's structure and ground state.", "The crystal's strongest bonds, judged by their lengths, formed layers before its relaxation, and now form a three-dimensional network."]}, "run_times": {"this_property": ["r²SCAN+rVV10 single point with electric field gradients (9 atoms, 300 k-points): 8 s on 16 vCPUs (AMD EPYC).", "r²SCAN+rVV10 single point (9 atoms, 300 k-points): 23 s on 16 vCPUs (Intel Xeon).", "Together these used 8.3 vCPU-minutes."]}}